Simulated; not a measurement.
{"formula": "C6H18N2O6S2Zn", "space_group": "C2/c", "property": "orbital make-up of the electronic states", "method": {"name": "r²SCAN+rVV10, with Löwdin's projections of the states", "program": "our DFT code", "known_error": "In our tests on 61 crystals, our DFT code and VASP agreed within 0.05 eV on a centre and 1 point on a share nine times in ten, but another choice of orbitals often changes a share by 10 to 60% of itself, and typically moves a centre by 0.1 eV, or by 0.3 for an early metal's d and 0.7 for a metal's p."}, "notes": ["Our DFT code projects the states on free atoms' orbitals, made orthogonal by Löwdin's method, and our own script averages over energy, so counts and shares are approximate.", "A shell's centre is the mean energy of the middle 80% of its filled states, over all its element's atoms, and its marks are the means around their 10% and 90% points. Its count includes its share of the bonds, so a formally empty shell has one too.", "What a shell has below the lowest energy that is counted, as in the 2s bands of N, O and F, is left out, so its count can be short.", "In our tests against measurement (in arXiv:1505.05245 and arXiv:2007.11150), r²SCAN put the d states of Zn and Cd 1.6 to 3.2 eV too high.", "Energies are from the valence-band top, and states are counted down to −12 eV, or −17 for Zn 3d. A shell may have gaps between its marks, so its centre is a mean and needn't be a level. Weight in a distant band can pull a mark far out, and the centre too.", "The shares of the highest filled and the lowest empty state are means over any states that are degenerate with them. Those within 0.3 eV can differ, since a flatter band nearby can outweigh that state.", "The remaining notes are on the crystal's structure and ground state.", "The gap in r²SCAN+rVV10 is typically 20 to 30% too narrow, by our tests."], "caution": "Some of these results are doubtful; see the notes after them.", "structure": {"cell": {"a": 20.112, "b": 8.481, "c": 8.037, "beta": 107.83}, "sites": [["N", "8f", 0.0903, 0.1403, 0.0031], ["H", "8f", 0.0474, 0.1986, 0.019], ["H", "8f", 0.0856, 0.1418, 0.8703], ["H", "8f", 0.0901, 0.0247, 0.0461], ["H", "8f", 0.1319, 0.1773, 0.3422], ["H", "8f", 0.1459, 0.3487, 0.0888], ["H", "8f", 0.1959, 0.0516, 0.3071], ["H", "8f", 0.1961, 0.1925, 0.0444], ["H", "8f", 0.2113, 0.3985, 0.413], ["H", "8f", 0.2245, 0.2027, 0.6532], ["Zn", "4e", 0, 0.4728, 0.25], ["C", "8f", 0.1557, 0.2222, 0.1043], ["C", "8f", 0.1776, 0.174, 0.2951], ["C", "8f", 0.2341, 0.2818, 0.4077], ["O", "8f", 0.0182, 0.3339, 0.4545], ["O", "8f", 0.0849, 0.4206, 0.75], ["O", "8f", 0.0898, 0.1497, 0.6601], ["S", "8f", 0.0908, 0.3181, 0.5968]], "relaxed_in": "r²SCAN+rVV10", "starting_structure": "a measured one from the Crystallography Open Database"}, "values": {"filled_shells": {"N 2p": {"electrons_per_atom": 3.9, "centre_eV": -7.37, "lower_mark_eV": -9.5, "upper_mark_eV": -3.8}, "H 1s": {"electrons_per_atom": 0.6, "centre_eV": -5.68, "lower_mark_eV": -10.0, "upper_mark_eV": -2.6}, "Zn 3d": {"electrons_per_atom": 9.9, "centre_eV": -4.7, "lower_mark_eV": -6.3, "upper_mark_eV": -2.8}, "C 2p": {"electrons_per_atom": 3.0, "centre_eV": -4.81, "lower_mark_eV": -8.7, "upper_mark_eV": -2.6}, "O 2p": {"electrons_per_atom": 5.0, "centre_eV": -3.42, "lower_mark_eV": -7.7, "upper_mark_eV": -0.8}, "S 3p": {"electrons_per_atom": 2.1, "centre_eV": -5.09, "lower_mark_eV": -7.5, "upper_mark_eV": -0.3}}, "shares_within_0.3_eV_of_the_valence_band_top_percent": {"O 2p": 57, "S 3p": 19, "Zn 3d": 2, "N 2p": 2, "H 1s": 1, "C 2p": 1, "the rest": 18}, "shares_within_0.3_eV_of_the_conduction_band_bottom_percent": {"H 1s": 20, "S 3p": 17, "O 2p": 9, "C 2p": 6, "N 2p": 1, "the rest": 46}, "shares_of_the_highest_filled_state_percent": {"O 2p": 57, "S 3p": 19, "Zn 3d": 3, "N 2p": 2, "H 1s": 1, "the rest": 18}, "shares_of_the_lowest_empty_state_percent": {"S 3p": 28, "O 2p": 13, "H 1s": 8, "C 2p": 4, "N 2p": 1, "the rest": 46}}, "ground_state": {"method": "r²SCAN+rVV10", "program": "our DFT code", "energy_above_hull_meV_per_atom": 134, "magnetic_order": "none"}, "notes_on_the_results": {"notes": ["The rest of the states lies in shells that aren't named, such as most elements' outer s, or in no orbital, as between the atoms. At the conduction-band bottom it is so large that the named shells are a poor description. Most metals' empty p shells aren't projected on, so their neighbours' counts and shares take in part of that weight.", "The remaining notes are on the crystal's structure and ground state.", "Its volume ends 5% smaller than in the measured structure from which it began. The calculation leaves out thermal and zero-point expansion."]}, "run_times": {"this_property": ["Our DFT code, r²SCAN+rVV10 single point with density of states (70 atoms, 4×4×4 k-mesh, 392-point k-mesh for the density of states): 1.8 min on 16 vCPUs (AMD EPYC)."]}}